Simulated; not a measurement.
{"formula": "Cs2TcI2Br4", "space_group": "I4/mmm", "property": "electric field gradients and quadrupole couplings", "method": {"name": "r²SCAN+rVV10", "program": "dft", "known_error": "In our tests on 74 crystals, none a known magnet or with a U, 83 quadrupole couplings lay typically 10% from the measured ones, but small ones can be far off, and in four salts with nearly degenerate d orbitals Fe's Mössbauer splittings were mostly 1.6 to 3 times too large."}, "notes": ["The gradients are for atoms at rest. Vzz is the tensor's principal value of largest size. A coupling is the size of eQVzz/h, for the isotope's tabulated quadrupole moment Q (Stone, IAEA, INDC(NDS)-0833, 2021).", "Spin–orbit coupling is left out, which can move the gradients at and beside I. In our tests it moved some heavy elements' by next to nothing, and Bi's in Bi₂Se₃ by over half.", "The gradients are those of the magnetic state, whose order, uneven filling of the orbitals or slight distortion can give a site a gradient or an asymmetry that the structure's symmetry forbids. Where it makes a site's atoms differ, the largest is given. An NQR line leaves out the hyperfine field of that order, which would split it.", "The remaining notes are on the crystal's structure and ground state.", "Without a U, the gap in r²SCAN+rVV10 of a compound with moments on an open d shell can be several times too narrow.", "With spin–orbit coupling a gap in r²SCAN+rVV10 is usually too narrow, so it needn't be nearer the real one than the gap without.", "r²SCAN+rVV10 can choose the wrong magnetic order, or give one to a crystal that really has none."], "values": {"sites": {"Cs": {"Vzz_1e21_V_per_m2": 1.21, "asymmetry": 0.0, "isotope": "133Cs", "quadrupole_coupling_size_MHz": 0.1, "highest_NQR_line_MHz": 0.021}, "Tc": {"Vzz_1e21_V_per_m2": 1.01, "asymmetry": 0.0, "isotope": "99Tc", "quadrupole_coupling_size_MHz": 3.17, "highest_NQR_line_MHz": 0.528}, "I": {"Vzz_1e21_V_per_m2": 49.6, "asymmetry": 0.0, "isotope": "127I", "quadrupole_coupling_size_MHz": 825, "highest_NQR_line_MHz": 247}, "Br": {"Vzz_1e21_V_per_m2": 31.6, "asymmetry": 0.03, "Vzz_axis": "at right angles to c (towards a neighbouring Tc)", "isotope": "79Br", "quadrupole_coupling_size_MHz": 236, "highest_NQR_line_MHz": 118}}}, "structure": {"cell": {"a": 7.836, "c": 10.555}, "sites": [["Cs", "4d", 0, 0.5, 0.25], ["Tc", "2a", 0, 0, 0], ["I", "4e", 0, 0, 0.2597], ["Br", "8h", 0.2281, 0.2281, 0]], "relaxed_in": "r²SCAN+rVV10", "starting_structure": "a calculated one from the Alexandria database"}, "ground_state": {"method": "r²SCAN+rVV10", "program": "dft", "energy_above_hull_meV_per_atom": 7, "magnetic_order": "antiferromagnetic"}, "notes_on_the_results": {"notes": ["Among the atoms of Br, Vzz lies along 2 different directions.", "By Löwdin's projections, Br's p orbital along the axis of Vzz holds 1.61 electrons, and the two across it 1.86 each on average. These counts move charge from anions to cations, so they compare only between sites with like neighbours, and to about 0.03 electron. In our tests such counts followed large changes of a gradient, but not always those of about 10%."]}, "run_times": {"this_property": ["r²SCAN+rVV10 single point with electric field gradients (18 atoms, 64 k-points, spin-polarised): 28 s on 16 vCPUs (Intel Xeon).", "r²SCAN+rVV10 single point (18 atoms, 64 k-points, spin-polarised): 27 s on 16 vCPUs (Intel Xeon).", "Together these used 15 vCPU-minutes."]}}